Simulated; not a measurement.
{"formula": "Sr3V2O7", "space_group": "I4/mmm", "property": "core-level shift in X-ray photoemission", "of": {"line": "O 1s", "reference": "IrO₂, in space group 136"}, "method": {"name": "r²SCAN without a U or spin–orbit coupling, with a core electron lifted to the Fermi level on one atom in a supercell of 96 atoms, and the valence electrons relaxed (ΔSCF). Our own script subtracts the reference crystal's result", "program": "VASP 6.6.1", "known_error": "Our only tests on magnets were ten lines of Fe, Co, Ni, NiO, Co₃Sn₂S₂, CuBi₂O₄ and VN (to which r²SCAN gives moments), of which divalent Cu's lay 1.5 eV below the measured one, and the others from 0.7 below to 0.4 above, while in ionic oxides without moments most lines were about 1 eV too high."}, "notes": ["A positive shift is a higher binding energy than the reference's. The initial-state part is from the level's depth in the ground state, and the screening part is positive where the hole is screened less well than in the reference. Satellites, vibrations and surfaces are left out.", "The level's depth is from the crystal's own cell, and the screening part from two runs of the supercell with the same settings, with the hole and without. There the hole's atom is a species of its own, and the others may have softer PAW files.", "The reference was calculated at its measured structure.", "The remaining notes are on the crystal's structure and ground state.", "The measured crystal that matches it was made under high pressure, and may be only metastable at normal pressure.", "r²SCAN+U can choose the wrong magnetic order, or give one to a crystal that really has none.", "A U can give moments to a compound with one d electron that really has none, as it does the metal SrVO₃, and VO₂, whose ions really pair."], "caution": "Some of these results are doubtful; see the notes after them.", "values": {"binding_energy_shift_eV": null, "counted_from": "the Fermi level", "reference_counted_from": "the Fermi level"}, "structure": {"cell": {"a": 3.917, "c": 19.705}, "sites": [["Sr", "2a", 0, 0, 0], ["Sr", "4e", 0, 0, 0.1803], ["V", "4e", 0, 0, 0.4025], ["O", "2b", 0, 0, 0.5], ["O", "4e", 0, 0, 0.3083], ["O", "8g", 0, 0.5, 0.0953]], "relaxed_in": "r²SCAN+U (U = 1 eV on V)", "starting_structure": "a measured one from the Crystallography Open Database"}, "ground_state": {"method": "r²SCAN+U", "program": "our DFT code", "energy_above_hull_meV_per_atom": 7, "magnetic_order": "antiferromagnetic", "kind_of_order_is_decided_in_this_method": false}, "notes_on_the_results": {"notes": ["A magnetic oxide or halide that has no gap here may be a false metal, whose orbitals can rearrange throughout the supercell once the hole lowers the symmetry, and so make the hole too cheap. In a cell of 48 atoms a hole's cost differs by 0.50 eV, for that reason or another, so these numbers aren't counted as this crystal's values.", "These are the figures that aren't counted. O1: 528.84 eV, which is 1.16 lower than in IrO₂: −1.24 from the level's depth in the ground state, and +0.08 from the screening of the hole. O2: 528.84 eV, which is 1.16 lower than in IrO₂: −1.11 from the level's depth in the ground state, and −0.05 from the screening of the hole. O3: 529.58 eV, which is 0.42 lower than in IrO₂: −1.49 from the level's depth in the ground state, and +1.07 from the screening of the hole.", "The spins were started in the crystal's antiferromagnetic order, but without its U. The reference, IrO₂, is calculated with no moments allowed, so any shift includes what the moments themselves do. With the hole, the moments of other atoms changed markedly, which they may have no time to do in photoemission, so the energy may be too low.", "Its ground state has a gap, but any that it has in VASP's r²SCAN is too narrow to be told from none on this mesh, so it is treated as a metal.", "The remaining notes are on the crystal's structure and ground state.", "The magnetic order is undecided, since a last start reached a state below the one that is given, and no other orders were tried there.", "Against the structure on which the magnetic orders were first compared, the lowest one's relaxation strains the crystal by up to 1.9% and shifts atoms by up to 0.07 Å.", "Relaxed from bonds that are long and short in turn from ion to ion, which the starting structure's symmetry forbids, the crystal reaches a state with parallel spins that lies 43 meV per V below the state that is given, with a gap of about 0.6 eV. That shifts atoms by up to 0.07 Å, and the gain includes any tilts or other moves that come with it. So it would distort, and the values are the undistorted crystal's."]}, "run_times": {"this_property": ["VASP, r²SCAN ground state with its core levels, 2 runs: 61 s (6 atoms, 1,408 k-points) and 20 min (24 atoms, 189 k-points, spin-polarised) on 16 vCPUs (AMD EPYC).", "VASP, r²SCAN ΔSCF core-level binding energy from a ground state and a core-hole run, 7 runs: from 15 min (48 atoms, 75 k-points) to 7.4 h (96 atoms, 18 k-points, spin-polarised) on 16 vCPUs, summing to 17 h.", "Together these used 283 vCPU-hours.", "Its runs, timed or not, include those on its reference."]}}